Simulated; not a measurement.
{"formula": "LaGaN", "space_group": "R-3m", "property": "electron–phonon coupling and superconductivity", "method": {"name": "An attempt at harmonic phonons and their coupling to the electrons by linear response in r²SCAN, without spin–orbit coupling, and then at the isotropic Eliashberg equations, with an assumed μ* of 0.13, the conventional value (arXiv:cond-mat/9604124), which we take at the phonons' root mean square energy", "program": "dft"}, "notes": ["The DFT code relaxed the crystal again in r²SCAN, where its volume is the same. Linear response gave its harmonic phonons and their coupling to the electrons, on a mesh that stands for a supercell 12 Å wide. The electrons' smearing of 0.4 eV, with which the phonons were calculated, can hide a weak charge-density wave. For the sums over the Fermi surface, the phonons and their coupling were interpolated onto a much denser mesh."], "caution": "Some of these results are doubtful; see the notes after them.", "values": {"electron_phonon_coupling_lambda": null, "superconducting_temperature_K": null}, "structure": {"cell": {"a": 4.38, "c": 20.887}, "sites": [["La", "6c", 0, 0, 0.1036], ["Ga", "6c", 0, 0, 0.3183], ["N", "6c", 0, 0, 0.2198]], "relaxed_in": "r²SCAN", "starting_structure": "a guess, made by putting other elements into another crystal's structure, and relaxing or resizing it with learned potentials"}, "ground_state": {"method": "r²SCAN", "program": "dft", "energy_above_hull_meV_per_atom": 0, "magnetic_order": "none"}, "notes_on_the_results": {"notes": ["No value is given. It is a semimetal or a poor metal, with a plasma energy of 0.9 eV in r²SCAN, whose few carriers depend too much on the functional and the mesh.", "The run's numbers follow all the same. They may be far off.", "Coupling: λ = 0.05, with 0.03 states per eV per atom at r²SCAN's Fermi level. The phonons that couple have a logarithmic mean of 22.0 meV and a root mean square of 33.8 meV, so λ⟨ω²⟩ = 55 meV². That product goes inversely as the mass of the atoms that move, so it weighs light atoms most, and compares the strength of scattering only between crystals of like masses. The highest phonon is 69.4 meV.", "Phonons under 24.6 meV give half of λ. By wavevector, the 2% of the zone that couples most strongly gives half. The three lowest of the 18 branches give 14%. By the atoms that move, La gives 0.02, Ga gives 0.02 and N gives 0.01.", "Transition: the isotropic Eliashberg equations give none down to 0.1 K with an assumed repulsion of μ* = 0.13, or even 0.10.", "The coupling makes the electrons 1 + λ = 1.05 times as heavy, and with that their heat capacity over the temperature is γ = 0.24 mJ/(mol K²) per formula unit. The bands alone give a plasma energy of E = 0.9 eV and a Fermi speed of v = 0.44 × 10⁶ m/s, in the mean over directions. With no isotropic transition, no gap, penetration depth or coherence length is given.", "With an eighth of the points on the mesh for the Fermi surface, λ comes out 2% lower. The full mesh's density of states is within 3% of the converged one. The phonons' own mesh wasn't refined. At q = (0, 0, 1.5) and q = (0.5, 0, 0.5) in the reciprocal axes of the cell that is given, where a distortion would double the primitive cell, the phonons are merely interpolated, so an instability there could be missed.", "The remaining notes are on the crystal's structure and ground state.", "The ground state's bands, in r²SCAN, touch or overlap only slightly, and that functional can close a real gap."], "on_the_method": {"known_error": "In our tests on 39 superconductors it gave 0.3 to 5.5 times the measured transition temperature, and typically 1.3 times, on 20 its λ was typically 1.5 times the value inferred from experiment, and a few metals that hardly superconduct, or don't, got transitions of up to 12 K. Those runs had passed the checks that this one failed."}}, "run_times": {"this_property": ["r²SCAN single point, 2 runs (6 atoms): 7 s (108 k-points) and 14 s (864 k-points) on 4 vCPUs (Intel Xeon).", "r²SCAN relaxation (6 atoms, 392 k-points, 3 steps): 12 s on 4 vCPUs (Intel Xeon).", "r²SCAN DFPT electron–phonon coupling with its ground state, Boltzmann resistivity and Eliashberg equations (6 atoms, 432 k-points, 16-point q-mesh, 8,192-point fine k- and q-mesh): 85 min on 60 vCPUs (Intel Xeon).", "Together these used 85 vCPU-hours."]}}